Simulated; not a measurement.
{"formula": "Al8SbAs7", "space_group": "F-43m", "property": "a dopant's or impurity's charge states, levels and formation energy", "of": {"defect": "P on Sb's site"}, "series": ["Guests on Sb's site in Al8SbAs7 (F-43m)", "P on Sb's site in different crystals"], "results": {"r²SCAN": {"method": {"name": "r²SCAN supercell at one k-point, searched from several starting structures in PBEsol, corrected for its size, and set against HSE06's band edges, with the energies of the states that are stable or nearly so from a larger supercell of 128 atoms at four k-points", "program": "VASP 6.6.1 for the supercells and the alignment of the band edges, and our DFT code for the host's permittivities, gap in HSE06 and competing phases, with our own scripts for the search, the relaxations and the size correction", "known_error": "As it's run here, against 16 measured levels of s and p elements on a site (12 in Si or Ge), this method was 0.09 eV off on average, or 7% of the gap (34% at worst), where guessing mid-gap is 31% off. That passed our mark. It gave no value for 2 more. The tests of the method as it's run here weren't blind: the calculation, and our rules for which values count, were refined after results on those cases had been seen, though nothing was fitted to them. Formation energies were checked only for 8 interstitial 3d metals in Si, and were 0.43 eV (16%) from measured ones on average, and mostly too low.", "formation_energies": "They are VASP's, all raised by 0.04 eV, which is our DFT code's difference from it on single points at a charge of 0, each with its own elements. That is because VASP's PAW files here are lighter."}, "values": {"host_band_gap_in_HSE06_eV": 1.65, "stable_charges": [0], "transition_levels": [], "formation_energy_with_fermi_level_at_valence_band_top_eV": {"0": -0.36}, "formation_energy_with_fermi_level_in_mid_gap_eV": -0.36, "growth_for_these_energies": {"favours_the_defect": "most", "chemical_potentials_from_elements_at_0_K_eV": {"P": -0.95, "Sb": 0.0}, "in_equilibrium_with": ["the phases into which the crystal would decompose, in its place", "solid AlSb from the Materials Project", "solid AlP from the Materials Project"]}}, "bader_charges": {"method": "Bader's partition of r²SCAN's density in our DFT code, on VASP's structures and spins, in units of e. They are usually much smaller than formal charges.", "by_the_cell's_charge": {"0": {"guest": -2.22, "atom_that_it_replaces": -1.97, "nearest_neighbours": [{"element": "Al", "count": 4, "mean_charge": 2.12, "in_the_perfect_crystal": 2.07}]}}}, "second_code": {"method": "Our DFT code repeated the stable states in r²SCAN as single points on VASP's structures and spins, with its own PAW files and its own energies of the elements. It then searched each for a lower electronic state, with the spin free and the atoms held. The structures, the band edges, any change in a larger supercell and any hydrogen-like estimate are taken from the first calculation, so those aren't checked.", "formation_energy_from_the_elements_in_mid_gap": {"VASP_eV": -1.35, "dft_eV": -1.31, "difference_as_percent": 2.7}, "search_by_charge": {"0": "It found no state more than 0.05 eV lower."}}}, "HSE06": {"method": {"name": "HSE06 supercell at one k-point, with the atoms relaxed from where r²SCAN left them after a search in PBEsol, and corrected for its size, with r²SCAN's changes of energy in a larger supercell of 128 atoms at four k-points", "program": "Our DFT code, after the semilocal runs in VASP 6.6.1, with our own scripts for the search, the relaxations and the size correction", "known_error": "As it's run here, against 18 measured levels of s and p elements on a site (13 in Si or Ge), this method was 0.08 eV off on average, or 9% of the gap (36% at worst), and mostly too high, where guessing mid-gap is 32% off. That passed our mark. The tests of the method as it's run here weren't blind: the calculation, and our rules for which values count, were refined after results on those cases had been seen, though nothing was fitted to them."}, "values": {"host_band_gap_eV": 1.66, "stable_charges": [0], "transition_levels": []}}, "DD-RSH-CAM": {"method": {"name": "DD-RSH-CAM supercell at one k-point, with the atoms relaxed from where r²SCAN left them after a search in PBEsol, and corrected for its size, with r²SCAN's changes of energy in a larger supercell of 128 atoms at four k-points", "program": "Our DFT code, after the semilocal runs in VASP 6.6.1, with our own scripts for the search, the relaxations and the size correction", "known_error": "As it's run here, against 16 measured levels of s and p elements on a site (13 in Si or Ge), this method was 0.10 eV off on average, or 10% of the gap (42% at worst), and mostly too high, where guessing mid-gap is 31% off. That passed our mark. It gave no value for 2 more. The tests of the method as it's run here weren't blind: the calculation, and our rules for which values count, were refined after results on those cases had been seen, though nothing was fitted to them."}, "values": {"host_band_gap_eV": 1.78, "stable_charges": [0], "transition_levels": []}}}, "agreement": "The functionals r²SCAN, HSE06 and DD-RSH-CAM agree that this defect stays neutral, with no donor or acceptor level. These results aren't independent: the hybrids start from r²SCAN's structures and spins, or from each other's, and try no other charge, and r²SCAN takes HSE06's band edges.", "formation_energy_from_the_elements_in_mid_gap": {"about": "The guest comes from its element at 0 K, and any atom that it replaces returns to its own, so no compound limits their chemical potentials. The Fermi level is in the middle of HSE06's gap, and each method has its own lowest charge there. The elements have r²SCAN's structures and magnetic orders in each method, but for weak moments and moves worth under 0.05 eV, and any change that r²SCAN found in a larger supercell is added in each. Unless it's noted otherwise, the r²SCAN and rev-vdW-DF2 values are VASP's, shifted by our DFT code's difference from it on single points in r²SCAN. The HSE06 value comes from the same code and supercells as its levels, with no dispersion forces. The rev-vdW-DF2 value comes from single points in VASP on r²SCAN's structures and spins, at each charge within 0.5 eV of the lowest in r²SCAN. HSE06's and rev-vdW-DF2's formation energies haven't been checked against measurements.", "r²SCAN": {"program": "VASP, shifted towards our DFT code", "charge": 0, "energy_eV": -1.31}, "HSE06": {"program": "our DFT code", "charge": 0, "energy_eV": -1.25, "by_charge_with_fermi_level_at_valence_band_top_eV": {"0": -1.25}}, "rev-vdW-DF2": {"program": "VASP, shifted towards our DFT code", "charge": 0, "energy_eV": -1.42}, "agreement": {"on_the_sign": "they agree", "spread_eV": 0.17, "spread_as_percent_of_the_mean_size": 13}}, "explaining_quantities": {"about": "These are for the first supercell, and the charges that came out stable, except those whose energy is only an estimate. Each functional relaxes from the last one's structure, and stops once it's predicted to gain under 8 meV more (16 in r²SCAN, after its first step), so distances may be a few hundredths of an Å off its own minimum, or still the last one's. One k-point can split bonds that should be equal, by as much as 6% for a soft centre in a narrow gap, and so a splitting of that size doesn't show a real distortion. A guest's move off its site may be false too. Orbitals are Kohn–Sham ones at the supercell's one k-point, which misses the band edges, and count from that functional's own valence-band top with no correction for the cell's charge, so they aren't transition levels. The nearest atoms needn't all be bonded.", "host_band_edges_on_r²SCAN's_structure_with_the_mean_potentials_aligned": {"r²SCAN": {"valence_band_top_eV": 0.0, "conduction_band_bottom_eV": 1.37}, "HSE06": {"valence_band_top_eV": -0.25, "conduction_band_bottom_eV": 1.4}}, "host_static_permittivity_in_r²SCAN_principal_values": [10.5, 10.5, 10.5], "r²SCAN": {"moments_and_shares": "within VASP's atomic spheres", "nearest_atoms_of_the_replaced_atom_Å": {"Al": [2.59, 2.59, 2.59, 2.59]}, "by_charge": {"0": {"no_atom_moved_in_this_functional": true, "nearest_atoms_Å": {"Al": [2.38, 2.39, 2.38, 2.39]}, "guest_off_its_site_Å": 0.0, "largest_move_of_a_host_atom_Å": 0.21, "the_cell's_moment_μB": 0, "highest_filled_orbital": {"eV": -0.18, "percent_on_the_guest": 1}, "lowest_empty_orbital": {"eV": 1.92, "percent_on_the_guest": 1}}}}, "HSE06": {"moments_and_shares": "Hirshfeld's and Voronoi's, in our DFT code", "nearest_atoms_of_the_replaced_atom_Å": {"Al": [2.58, 2.58, 2.58, 2.58]}, "by_charge": {"0": {"nearest_atoms_Å": {"Al": [2.39, 2.39, 2.39, 2.39]}, "guest_off_its_site_Å": 0.0, "largest_move_of_a_host_atom_Å": 0.19, "the_cell's_moment_μB": 0, "highest_filled_orbital": {"eV": -0.2, "percent_on_the_guest": 1}, "lowest_empty_orbital": {"eV": 2.21, "percent_on_the_guest": 0}}}}, "DD-RSH-CAM": {"moments_and_shares": "Hirshfeld's and Voronoi's, in our DFT code", "nearest_atoms_of_the_replaced_atom_Å": {"Al": [2.58, 2.58, 2.58, 2.58]}, "by_charge": {"0": {"nearest_atoms_Å": {"Al": [2.39, 2.39, 2.38, 2.39]}, "guest_off_its_site_Å": 0.0, "largest_move_of_a_host_atom_Å": 0.2, "the_cell's_moment_μB": 0, "highest_filled_orbital": {"eV": -0.21, "percent_on_the_guest": 1}, "lowest_empty_orbital": {"eV": 2.33, "percent_on_the_guest": 0}}}}}, "structure": {"host": {"relaxed_in": "r²SCAN", "relaxed_by": "our DFT code", "cell": {"a": 11.485}, "sites": [["Al", "16e", 0.13, 0.13, 0.13], ["Al", "16e", 0.6246, 0.6246, 0.6246], ["Sb", "4a", 0, 0, 0], ["As", "4b", 0.5, 0.5, 0.5], ["As", "24g", 0.5005, 0.25, 0.25]], "starting_structure": "an ordered model of a disordered alloy, made by putting other elements into a structure from the Materials Project or the Crystallography Open Database and relaxing it with the learned potential PET-OMat"}, "defect_in_r²SCAN": {"supercell_vectors_Å": [[0.0, 11.485, 0.0], [-11.485, 0.0, 0.0], [0.0, 0.0, 11.485]], "the_16_nearest_atoms_from_the_guest_by_charge_Å": {"0": [["Al", 1.37, -1.38, -1.38], ["Al", 1.37, 1.38, 1.38], ["Al", -1.38, 1.38, -1.37], ["Al", -1.38, -1.38, 1.38], ["As", 2.83, 0.0, 2.83], ["As", 0.0, -2.83, -2.83], ["As", 2.83, -2.83, 0.0], ["As", 0.0, -2.83, 2.83], ["As", 0.0, 2.83, -2.83], ["As", 2.83, 0.0, -2.83], ["As", -2.83, 0.0, -2.83], ["As", 2.83, 2.83, 0.0], ["As", -2.83, -2.83, 0.0], ["As", -2.83, 2.83, 0.0], ["As", 0.0, 2.83, 2.83], ["As", -2.83, 0.0, 2.83]]}}}, "notes": {"on all the methods": ["Charges from +2 to −2 were calculated, in a supercell of 64 atoms whose images lie 11.5 Å apart. There, at one mean-value k-point, away from Γ, VASP relaxed 19 defect structures with PBEsol, and then, with r²SCAN, the best at each charge that the defect held. A relaxation stops, often at its first step in the second functional, once it is predicted to gain under 4 meV more in the first or 8 meV in the second (16 after its first step), and that gain is counted. One that runs out of steps may have up to 50 meV left. The size correction (after Kumagai and Oba) uses a static permittivity of 10.5. Of the structures in PBEsol, 4 began from random distortions, at a charge of 0. Where PBEsol left other forms near the best there, the lowest few were relaxed in r²SCAN too. That stage found no clearly lower state that is counted.", "An electron that might trap itself beside it wasn't sought.", "Only the nearest neighbours are listed, so longer bonds may be left out.", "Every value leaves out spin–orbit coupling, which in r²SCAN narrows the host's gap by 0.13 eV (9%).", "The host was relaxed with its symmetry kept. On a coarser k-mesh that both codes took, VASP's gap with the supercell's PAW files differs from our DFT code's in HSE06 by +0.020 eV (+1.2%), and in DD-RSH-CAM by +0.085 eV (+4.8%). The conduction-band bottom is set by our DFT code's gap, so depths below it from VASP's cells would change by as much against VASP's own.", "DD-RSH-CAM's share of exact exchange comes from the electronic permittivity in r²SCAN, and wasn't made self-consistent. Fitted to the screening in the random-phase approximation on r²SCAN's bands, its inverse range is 1.18 Å⁻¹.", "The search can still miss a lower structure. In 91 settled defects of a random sample, twelve further random starting structures at each charge that they held lowered the least energy at some Fermi level by over 0.1 eV in 11, in r²SCAN's first supercell. The median of those falls was 0.4 eV (17% of the gap), and the largest 1.9 eV. Counting unstable charges too, 27 of 424 states fell by over 0.1 eV. This record's values include no such further random structures.", "To scale any error here, 0.1 eV is 6% of this crystal's gap in HSE06. The tests and other runs of ours that the methods' notes cite mostly used earlier builds of the programs."], "on r²SCAN": ["Its formation energy is below zero at every Fermi level, so either the crystal takes up this defect in bulk, or a competing phase that would limit it isn't listed.", "Aligned by the mean electrostatic potential, HSE06's valence-band top lies 0.25 eV below r²SCAN's, and its conduction-band bottom 0.03 eV above r²SCAN's, whose gap is 1.37 eV with the supercell's settings. Unless it is said below, a deep level stays put while those edges move, so its depth changes by that edge's shift.", "With r²SCAN, VASP also relaxed the states that are stable or nearly so in a larger supercell, of 128 atoms whose images lie 16.2 Å apart, and corrected them likewise. That changed their energies by 0.00 eV at 0. In that cell they and the perfect crystal were last relaxed with four k-points in place of one, which by itself changed their energies by up to 0.01 eV. The results include those changes, while the structures are the first cell's. Any other charge takes the change of the nearest one that was repeated. Counting from the valence-band top, the first cell alone gave no level in the gap.", "The defect is neutral at every Fermi level, with no level in the gap.", "At a charge of 0, it has 4 Al at 2.39 Å, where Sb had 4 Al at 2.59 Å.", "These energies put the crystal 20 meV per atom above its competing phases of other formulas, which is within the functional's error, so it is taken as level with them, which narrows the chemical potentials' range or fixes them.", "The chemical potentials rest on energies at 0 K in r²SCAN, by our DFT code, of the elements, the host and any competing phases, each relaxed within its symmetry and searched for lower magnetic states in small cells. Those phases were picked from lists of known and predicted crystals by earlier calculations and learned potentials' estimates, so one may have been missed. Unmeasured cells that seem to be only the host with a little of the guest weren't counted.", "The formation energy depends only on the difference between the two chemical potentials, and other pairs may give the same."], "on HSE06": ["Our DFT code then relaxed the perfect cell and one of the defect's structures in HSE06, on the same lattice. The perfect cell's atoms moved by up to 0.01 Å, which gained 0.00 eV, and the defect's structures were given the same moves beforehand. The valence-band top and the gap of 1.66 eV are HSE06's by our DFT code for the crystal's own cell, whose atoms were relaxed likewise, but on a k-mesh and with its symmetry kept. That widened the gap by 0.01 eV.", "At each structure's end our DFT code searched for a lower electronic state, with the net spin free. The atoms were held in that search, so it can miss a state that is lower only once they have moved. For the states that count it found none more than 0.03 eV lower.", "With r²SCAN, VASP also relaxed the states that are stable or nearly so in a larger supercell, of 128 atoms whose images lie 16.2 Å apart, and corrected them likewise. That changed their energies by 0.00 eV at 0. In that cell they and the perfect crystal were last relaxed with four k-points in place of one, which by itself changed their energies by up to 0.01 eV. HSE06 wasn't run in that cell, and its energies at those charges are given the same changes. Any other charge takes the change of the nearest one that was repeated.", "The defect is neutral at every Fermi level, with no level found in the gap. No positive state was found to be stable in the gap. No negative state was found to be stable in the gap.", "Counting from the valence-band top, the study from r²SCAN's energies, in HSE06's gap of 1.65 eV on r²SCAN's structure, has no level in the gap.", "At a charge of 0, it has 4 Al at 2.39 Å, where Sb had 4 Al at 2.58 Å.", "The defect's own relaxation in HSE06 gained 0.01 eV at 0."], "on DD-RSH-CAM": ["Our DFT code then relaxed the perfect cell and one of the defect's structures in DD-RSH-CAM, on the same lattice. The perfect cell's atoms moved by up to 0.01 Å, which gained 0.00 eV, and the defect's structures were given the same moves beforehand. The valence-band top and the gap of 1.78 eV are DD-RSH-CAM's by our DFT code for the crystal's own cell, whose atoms were relaxed likewise, but on a k-mesh and with its symmetry kept. That hardly changed the gap. DD-RSH-CAM's share of exact exchange falls from 100% at short range to 12% at long range, which is the inverse of the crystal's electronic permittivity, and is half way between at 0.4 Å.", "At each structure's end our DFT code searched for a lower electronic state, with the net spin free. The atoms were held in that search, so it can miss a state that is lower only once they have moved. For the states that count it found none more than 0.03 eV lower.", "With r²SCAN, VASP also relaxed the states that are stable or nearly so in a larger supercell, of 128 atoms whose images lie 16.2 Å apart, and corrected them likewise. That changed their energies by 0.00 eV at 0. In that cell they and the perfect crystal were last relaxed with four k-points in place of one, which by itself changed their energies by up to 0.01 eV. DD-RSH-CAM wasn't run in that cell, and its energies at those charges are given the same changes. Any other charge takes the change of the nearest one that was repeated.", "The defect is neutral at every Fermi level, with no level found in the gap. No positive state was found to be stable in the gap. No negative state was found to be stable in the gap.", "Counting from the valence-band top, the study from r²SCAN's energies, in HSE06's gap of 1.7 eV, has no level in the gap.", "At a charge of 0, it has 4 Al at 2.39 Å, where Sb had 4 Al at 2.58 Å.", "The defect's own relaxation in DD-RSH-CAM gained 0.00 eV at 0."]}, "run_times": ["HSE06 single point, with a search for lower states, in our DFT code (64 atoms): 121 s on 8 vCPUs (AMD EPYC).", "HSE06 relaxation, with a search for lower states, in our DFT code, 2 runs (64 atoms): 130 to 376 s each on 8 vCPUs (AMD EPYC, Intel Xeon).", "HSE06 band edges of the host in our DFT code (16 atoms): 17 s on 16 vCPUs (AMD EPYC).", "HSE06 relaxation of the host's own cell in our DFT code (16 atoms): 30 s on 8 vCPUs (AMD EPYC).", "HSE06 band edges of the host in our DFT code (16 atoms): 30 s on 8 vCPUs (AMD EPYC).", "DD-RSH-CAM single point, with a search for lower states, in our DFT code (64 atoms): 166 s on 8 vCPUs (AMD EPYC).", "DD-RSH-CAM relaxation, with a search for lower states, in our DFT code, 2 runs (64 atoms): 114 to 384 s each on 8 vCPUs (AMD EPYC, Intel Xeon).", "DD-RSH-CAM band edges of the host in our DFT code (16 atoms): 21 s on 16 vCPUs (AMD EPYC).", "DD-RSH-CAM relaxation of the host's own cell in our DFT code (16 atoms): 45 s on 8 vCPUs (AMD EPYC).", "HSE06 single point of a reference in our DFT code, 2 runs (2 to 4 atoms): 9 to 18 s each on 8 vCPUs (AMD EPYC).", "r²SCAN single point, with a search for lower states, in our DFT code, 2 runs (64 atoms): 39 to 60 s each on 8 vCPUs (AMD EPYC, Intel Xeon).", "r²SCAN single point of a reference in our DFT code, 2 runs (2 to 4 atoms): 3 to 5 s each on 8 vCPUs (AMD EPYC)."]}